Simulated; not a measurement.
{"material": "amorphous La₀.₉Ga₀.₁O₁.₅ on GaN", "family": "amorphous insulators on GaN and silicon carbide", "design": {"channel": "GaN", "host": "La", "guest": "Ga", "share": 0.1, "nitrogen": 0}, "what": "one periodic stack of amorphous La₀.₉Ga₀.₁O₁.₅ and GaN(0001), with two interfaces", "formula": "Ga124La36H18N120O69", "method": "Quenched from the melt with the learned potential PET-MAD, and partly relaxed in r²SCAN with the channel's inner planes held. The barriers use this stack's line-up, HSE06 edges for the channel, and dielectric-dependent PBE0 edges for the vibrating glass. The channel is two mirrored halves, whose backs are capped with hydrogen and face each other across a gap.", "check_against_measurements": {"summary": "Barriers for holes were compared with 18 photoemission values from three groups, mostly of simple oxides on GaN. A change of insulator within one group's values was 0.63 eV off, against 1.03 eV for predicting no change, but among the metal oxides alone it was hardly better than predicting no change. Barriers for electrons failed the same check (1.6 eV off, no better than no change), and oxynitrides, the interface's own dipole and the other properties are unchecked.", "properties": {"barrier for holes": {"bar": "missed, with an error in a change of 0.63 eV, where 0.5 was allowed and predicting no change gives 1.03", "least_change_taken_as_resolved": "0.65 eV"}}, "failed": {"barrier for electrons": "an error in a change of 1.63 eV, against a bar of 0.50 and 1.60 for predicting no change"}}, "known_limit": "Against 12 measured cases on GaN and SiC, ten of this method's conduction edges were within about 0.8 eV, as often high as low. MgO's was about 3 eV too low, and that of an oxide of Al and Ti 1.5 eV too high. So a change in the barrier for electrons between insulators was no better than predicting none.", "caveats": ["By our own rule, a cell is partly crystallised if its cations' strongest Bragg peak is over half a perfect crystal's. Glassy ones have 0.15 to 0.4 of it, and some lie between.", "The hybrid's gaps of these glasses can miss those of real films by about 2 eV either way. Silica's is 9.9 eV against a measured 8.9 (Afanas'ev and Stesmans, 2000), and MgO's barriers on GaN are 2.3 eV for holes and 0.1 for electrons, against a measured 1.2 and 2.8 (Supardan and colleagues, 2019)."], "against_photoemission": "This very pair wasn't compared. In the check's La₂O₃ on GaN, the barrier for holes is 0.97 eV below one group's measured value. This design may miss by another amount.", "quench_ps": 13.8, "partly_crystallised": false, "strongest_bragg_peak_of_the_cations": 0.342, "barriers_ev": {"electrons": 1.974, "holes": 0.082}, "r2scan_gap_at_one_k_point_ev": 1.821, "largest_force_left_ev_angstrom": 0.158, "structure_from_learned_potential": {"lattice_angstrom": [[9.567, 5.524, 0.0], [-9.567, 5.524, 0.0], [0.0, 0.0, 47.795]], "sites_fractional": [["Ga", 0.9996, 0.5041, 0.5908], ["Ga", 0.1658, 0.8293, 0.5902], ["Ga", 0.0019, 0.9996, 0.5884], ["Ga", 0.1619, 0.3282, 0.5891], ["Ga", 0.3348, 0.6622, 0.5892], ["Ga", 0.3349, 0.1668, 0.5887], ["Ga", 0.4955, 0.4968, 0.5785], ["Ga", 0.6641, 0.8324, 0.575], ["Ga", 0.4985, 0.0035, 0.5794], ["Ga", 0.6699, 0.3407, 0.5898], ["Ga", 0.8316, 0.6715, 0.5881], ["Ga", 0.8257, 0.1596, 0.5886], ["N", 0.1698, 0.6653, 0.5753], ["N", 0.3292, 0.9976, 0.5736], ["N", 0.1674, 0.1655, 0.5744], ["N", 0.3279, 0.4955, 0.5731], ["N", 0.4967, 0.8341, 0.5726], ["N", 0.501, 0.3323, 0.5735], ["N", 0.6622, 0.6638, 0.5711], ["N", 0.8344, 0.9987, 0.5727], ["N", 0.666, 0.1711, 0.5739], ["N", 0.8347, 0.5054, 0.5747], ["N", 0.0018, 0.8334, 0.5745], ["N", 0.9938, 0.3306, 0.5758], ["Ga", 0.1657, 0.6662, 0.534], ["Ga", 0.3295, 0.9991, 0.5322], ["Ga", 0.167, 0.1671, 0.5334], ["Ga", 0.3298, 0.499, 0.5319], ["Ga", 0.496, 0.8319, 0.5304], ["Ga", 0.5003, 0.3303, 0.5321], ["Ga", 0.6682, 0.6646, 0.5299], ["Ga", 0.8382, 0.0043, 0.5314], ["Ga", 0.6692, 0.1698, 0.5323], ["Ga", 0.8346, 0.5008, 0.5337], ["Ga", 0.0009, 0.8336, 0.5335], ["Ga", 0.9998, 0.3344, 0.5341], ["N", 0.0, 0.5, 0.5193], ["N", 0.1667, 0.8333, 0.5193], ["N", 0.0, 0.0, 0.5193], ["N", 0.1667, 0.3333, 0.5193], ["N", 0.3333, 0.6667, 0.5193], ["N", 0.3333, 0.1667, 0.5193], ["N", 0.5, 0.5, 0.5193], ["N", 0.6667, 0.8333, 0.5193], ["N", 0.5, 0.0, 0.5193], ["N", 0.6667, 0.3333, 0.5193], ["N", 0.8333, 0.6667, 0.5193], ["N", 0.8333, 0.1667, 0.5193], ["Ga", 0.0, 0.5, 0.4784], ["Ga", 0.1667, 0.8333, 0.4784], ["Ga", 0.0, 0.0, 0.4784], ["Ga", 0.1667, 0.3333, 0.4784], ["Ga", 0.3333, 0.6667, 0.4784], ["Ga", 0.3333, 0.1667, 0.4784], ["Ga", 0.5, 0.5, 0.4784], ["Ga", 0.6667, 0.8333, 0.4784], ["Ga", 0.5, 0.0, 0.4784], ["Ga", 0.6667, 0.3333, 0.4784], ["Ga", 0.8333, 0.6667, 0.4784], ["Ga", 0.8333, 0.1667, 0.4784], ["N", 0.1667, 0.6667, 0.465], ["N", 0.3333, 1.0, 0.465], ["N", 0.1667, 0.1667, 0.465], ["N", 0.3333, 0.5, 0.465], ["N", 0.5, 0.8333, 0.465], ["N", 0.5, 0.3333, 0.465], ["N", 0.6667, 0.6667, 0.465], ["N", 0.8333, 1.0, 0.465], ["N", 0.6667, 0.1667, 0.465], ["N", 0.8333, 0.5, 0.465], ["N", 0.0, 0.8333, 0.465], ["N", 1.0, 0.3333, 0.465], ["Ga", 0.1667, 0.6667, 0.424], ["Ga", 0.3333, 1.0, 0.424], ["Ga", 0.1667, 0.1667, 0.424], ["Ga", 0.3333, 0.5, 0.424], ["Ga", 0.5, 0.8333, 0.424], ["Ga", 0.5, 0.3333, 0.424], ["Ga", 0.6667, 0.6667, 0.424], ["Ga", 0.8333, 1.0, 0.424], ["Ga", 0.6667, 0.1667, 0.424], ["Ga", 0.8333, 0.5, 0.424], ["Ga", 0.0, 0.8333, 0.424], ["Ga", 1.0, 0.3333, 0.424], ["N", 0.0, 0.5, 0.4106], ["N", 0.1667, 0.8333, 0.4106], ["N", 0.0, 0.0, 0.4106], ["N", 0.1667, 0.3333, 0.4106], ["N", 0.3333, 0.6667, 0.4106], ["N", 0.3333, 0.1667, 0.4106], ["N", 0.5, 0.5, 0.4106], ["N", 0.6667, 0.8333, 0.4106], ["N", 0.5, 0.0, 0.4106], ["N", 0.6667, 0.3333, 0.4106], ["N", 0.8333, 0.6667, 0.4106], ["N", 0.8333, 0.1667, 0.4106], ["Ga", 0.0, 0.5, 0.3697], ["Ga", 0.1667, 0.8333, 0.3697], ["Ga", 0.0, 0.0, 0.3697], ["Ga", 0.1667, 0.3333, 0.3697], ["Ga", 0.3333, 0.6667, 0.3697], ["Ga", 0.3333, 0.1667, 0.3697], ["Ga", 0.5, 0.5, 0.3697], ["Ga", 0.6667, 0.8333, 0.3697], ["Ga", 0.5, 0.0, 0.3697], ["Ga", 0.6667, 0.3333, 0.3697], ["Ga", 0.8333, 0.6667, 0.3697], ["Ga", 0.8333, 0.1667, 0.3697], ["N", 0.1667, 0.6667, 0.3563], ["N", 0.3333, 1.0, 0.3563], ["N", 0.1667, 0.1667, 0.3563], ["N", 0.3333, 0.5, 0.3563], ["N", 0.5, 0.8333, 0.3563], ["N", 0.5, 0.3333, 0.3563], ["N", 0.6667, 0.6667, 0.3563], ["N", 0.8333, 1.0, 0.3563], ["N", 0.6667, 0.1667, 0.3563], ["N", 0.8333, 0.5, 0.3563], ["N", 0.0, 0.8333, 0.3563], ["N", 1.0, 0.3333, 0.3563], ["H", 0.3333, 1.0, 0.3349], ["H", 0.1667, 0.1667, 0.3349], ["H", 0.3333, 0.5, 0.3349], ["H", 0.5, 0.8333, 0.3349], ["H", 0.6667, 0.6667, 0.3349], ["H", 0.6667, 0.1667, 0.3349], ["H", 0.8333, 0.5, 0.3349], ["H", 0.0, 0.8333, 0.3349], ["H", 1.0, 0.3333, 0.3349], ["Ga", 0.005, 0.4967, 0.9999], ["Ga", 0.1668, 0.8324, 0.0012], ["Ga", 0.0096, 0.0013, 0.9985], ["Ga", 0.1664, 0.3273, 0.9969], ["Ga", 0.3292, 0.6637, 0.9998], ["Ga", 0.3444, 0.1676, 0.0013], ["Ga", 0.5016, 0.5048, 0.9986], ["Ga", 0.6748, 0.8348, 0.0114], ["Ga", 0.4956, 0.9936, 0.0002], ["Ga", 0.6702, 0.3405, 0.0005], ["Ga", 0.8399, 0.6677, 0.9994], ["Ga", 0.8256, 0.1607, 0.9987], ["N", 0.1671, 0.6653, 0.014], ["N", 0.3343, 0.996, 0.0146], ["N", 0.1736, 0.1673, 0.0125], ["N", 0.3302, 0.4971, 0.012], ["N", 0.5022, 0.8294, 0.0138], ["N", 0.5058, 0.3426, 0.0138], ["N", 0.6723, 0.6655, 0.0139], ["N", 0.842, 0.0036, 0.0137], ["N", 0.6617, 0.1654, 0.0124], ["N", 0.8403, 0.5024, 0.0137], ["N", 0.0008, 0.8342, 0.0135], ["N", 0.9981, 0.325, 0.0119], ["Ga", 0.1662, 0.6663, 0.0546], ["Ga", 0.3331, 0.9996, 0.055], ["Ga", 0.1679, 0.1675, 0.0537], ["Ga", 0.3324, 0.4987, 0.0535], ["Ga", 0.497, 0.8327, 0.0556], ["Ga", 0.5009, 0.3347, 0.0544], ["Ga", 0.6671, 0.6624, 0.0556], ["Ga", 0.8385, 0.0045, 0.0555], ["Ga", 0.6661, 0.1669, 0.0539], ["Ga", 0.8347, 0.5004, 0.0543], ["Ga", 1.0, 0.8336, 0.0543], ["Ga", 0.0006, 0.3326, 0.0535], ["N", 0.0, 0.5, 0.0677], ["N", 0.1667, 0.8333, 0.0677], ["N", 0.0, 0.0, 0.0677], ["N", 0.1667, 0.3333, 0.0677], ["N", 0.3333, 0.6667, 0.0677], ["N", 0.3333, 0.1667, 0.0677], ["N", 0.5, 0.5, 0.0677], ["N", 0.6667, 0.8333, 0.0677], ["N", 0.5, 0.0, 0.0677], ["N", 0.6667, 0.3333, 0.0677], ["N", 0.8333, 0.6667, 0.0677], ["N", 0.8333, 0.1667, 0.0677], ["Ga", 0.0, 0.5, 0.1087], ["Ga", 0.1667, 0.8333, 0.1087], ["Ga", 0.0, 0.0, 0.1087], ["Ga", 0.1667, 0.3333, 0.1087], ["Ga", 0.3333, 0.6667, 0.1087], ["Ga", 0.3333, 0.1667, 0.1087], ["Ga", 0.5, 0.5, 0.1087], ["Ga", 0.6667, 0.8333, 0.1087], ["Ga", 0.5, 0.0, 0.1087], ["Ga", 0.6667, 0.3333, 0.1087], ["Ga", 0.8333, 0.6667, 0.1087], ["Ga", 0.8333, 0.1667, 0.1087], ["N", 0.1667, 0.6667, 0.1221], ["N", 0.3333, 1.0, 0.1221], ["N", 0.1667, 0.1667, 0.1221], ["N", 0.3333, 0.5, 0.1221], ["N", 0.5, 0.8333, 0.1221], ["N", 0.5, 0.3333, 0.1221], ["N", 0.6667, 0.6667, 0.1221], ["N", 0.8333, 1.0, 0.1221], ["N", 0.6667, 0.1667, 0.1221], ["N", 0.8333, 0.5, 0.1221], ["N", 0.0, 0.8333, 0.1221], ["N", 1.0, 0.3333, 0.1221], ["Ga", 0.1667, 0.6667, 0.163], ["Ga", 0.3333, 1.0, 0.163], ["Ga", 0.1667, 0.1667, 0.163], ["Ga", 0.3333, 0.5, 0.163], ["Ga", 0.5, 0.8333, 0.163], ["Ga", 0.5, 0.3333, 0.163], ["Ga", 0.6667, 0.6667, 0.163], ["Ga", 0.8333, 1.0, 0.163], ["Ga", 0.6667, 0.1667, 0.163], ["Ga", 0.8333, 0.5, 0.163], ["Ga", 0.0, 0.8333, 0.163], ["Ga", 1.0, 0.3333, 0.163], ["N", 0.0, 0.5, 0.1764], ["N", 0.1667, 0.8333, 0.1764], ["N", 0.0, 0.0, 0.1764], ["N", 0.1667, 0.3333, 0.1764], ["N", 0.3333, 0.6667, 0.1764], ["N", 0.3333, 0.1667, 0.1764], ["N", 0.5, 0.5, 0.1764], ["N", 0.6667, 0.8333, 0.1764], ["N", 0.5, 0.0, 0.1764], ["N", 0.6667, 0.3333, 0.1764], ["N", 0.8333, 0.6667, 0.1764], ["N", 0.8333, 0.1667, 0.1764], ["Ga", 0.0, 0.5, 0.2174], ["Ga", 0.1667, 0.8333, 0.2174], ["Ga", 0.0, 0.0, 0.2174], ["Ga", 0.1667, 0.3333, 0.2174], ["Ga", 0.3333, 0.6667, 0.2174], ["Ga", 0.3333, 0.1667, 0.2174], ["Ga", 0.5, 0.5, 0.2174], ["Ga", 0.6667, 0.8333, 0.2174], ["Ga", 0.5, 0.0, 0.2174], ["Ga", 0.6667, 0.3333, 0.2174], ["Ga", 0.8333, 0.6667, 0.2174], ["Ga", 0.8333, 0.1667, 0.2174], ["N", 0.1667, 0.6667, 0.2308], ["N", 0.3333, 1.0, 0.2308], ["N", 0.1667, 0.1667, 0.2308], ["N", 0.3333, 0.5, 0.2308], ["N", 0.5, 0.8333, 0.2308], ["N", 0.5, 0.3333, 0.2308], ["N", 0.6667, 0.6667, 0.2308], ["N", 0.8333, 1.0, 0.2308], ["N", 0.6667, 0.1667, 0.2308], ["N", 0.8333, 0.5, 0.2308], ["N", 0.0, 0.8333, 0.2308], ["N", 1.0, 0.3333, 0.2308], ["H", 0.3333, 1.0, 0.2521], ["H", 0.1667, 0.1667, 0.2521], ["H", 0.3333, 0.5, 0.2521], ["H", 0.5, 0.8333, 0.2521], ["H", 0.6667, 0.6667, 0.2521], ["H", 0.6667, 0.1667, 0.2521], ["H", 0.8333, 0.5, 0.2521], ["H", 0.0, 0.8333, 0.2521], ["H", 1.0, 0.3333, 0.2521], ["O", 0.7874, 0.1095, 0.6254], ["La", 0.2951, 0.2177, 0.9307], ["O", 0.4003, 0.963, 0.6771], ["La", 0.3555, 0.4459, 0.6592], ["O", 0.7966, 0.847, 0.6807], ["La", 0.7447, 0.878, 0.6404], ["O", 0.352, 0.9919, 0.9155], ["O", 0.5036, 0.1011, 0.8465], ["O", 0.163, 0.3132, 0.9575], ["O", 0.6464, 0.596, 0.8708], ["O", 0.5883, 0.1874, 0.7191], ["O", 0.3247, 0.2244, 0.6789], ["La", 0.6115, 0.3146, 0.8675], ["O", 0.0589, 0.6687, 0.7778], ["O", 0.7897, 0.6994, 0.6235], ["O", 0.4655, 0.4231, 0.7298], ["La", 0.0004, 0.5864, 0.8699], ["La", 0.1642, 0.0126, 0.6546], ["O", 0.451, 0.3266, 0.8375], ["O", 0.3567, 0.1642, 0.6259], ["O", 0.5875, 0.4934, 0.6703], ["La", 0.439, 0.911, 0.7229], ["O", 0.7886, 0.845, 0.9198], ["O", 0.672, 0.3638, 0.7907], ["O", 0.8887, 0.589, 0.8276], ["La", 0.2891, 0.7126, 0.7984], ["O", 0.5206, 0.5575, 0.9616], ["O", 0.8455, 0.5348, 0.9104], ["La", 0.6672, 0.0402, 0.8314], ["O", 0.1124, 0.2364, 0.7362], ["O", 0.8187, 0.6265, 0.7156], ["O", 0.8576, 0.1661, 0.6946], ["O", 0.9819, 0.998, 0.6266], ["La", 0.0527, 0.7812, 0.7335], ["La", 0.6074, 0.6627, 0.709], ["La", 0.3764, 0.1312, 0.8076], ["O", 0.1627, 0.838, 0.9629], ["O", 0.8867, 0.0917, 0.8649], ["La", 0.9594, 0.31, 0.6521], ["O", 0.9514, 0.9301, 0.7659], ["Ga", 0.2988, 0.8385, 0.9413], ["La", 0.8117, 0.5642, 0.6597], ["O", 0.2942, 0.9656, 0.7466], ["O", 0.4014, 0.1749, 0.9654], ["O", 0.1608, 0.4544, 0.68], ["O", 0.1895, 0.7111, 0.9115], ["La", 0.1464, 0.2112, 0.8633], ["O", 0.643, 0.6085, 0.7702], ["La", 0.9095, 0.0168, 0.7175], ["La", 0.6874, 0.8392, 0.7798], ["La", 0.2703, 0.7207, 0.6605], ["O", 0.7752, 0.1063, 0.9616], ["O", 0.467, 0.6665, 0.9118], ["La", 0.1315, 0.4807, 0.7269], ["O", 0.0989, 0.0749, 0.9022], ["O", 0.6689, 0.8806, 0.7337], ["O", 0.2274, 0.6394, 0.852], ["Ga", 0.8701, 0.5101, 0.9478], ["O", 0.1324, 0.4216, 0.7882], ["O", 0.1385, 0.0806, 0.824], ["O", 0.5338, 0.8487, 0.8611], ["O", 0.1795, 0.7047, 0.708], ["La", 0.9064, 0.4042, 0.7957], ["O", 0.0226, 0.009, 0.96], ["O", 0.2969, 0.3823, 0.8942], ["O", 0.7011, 0.3715, 0.9621], ["O", 0.6751, 0.3544, 0.6272], ["La", 0.0559, 0.1676, 0.7846], ["O", 0.0001, 0.5155, 0.6292], ["La", 0.5751, 0.796, 0.9467], ["O", 0.3295, 0.6839, 0.9611], ["O", 0.246, 0.881, 0.8227], ["La", 0.3409, 0.883, 0.8701], ["La", 0.4255, 0.6029, 0.8619], ["O", 0.3053, 0.237, 0.7763], ["La", 0.211, 0.509, 0.9264], ["O", 0.0155, 0.3331, 0.9], ["Ga", 0.7778, 0.2585, 0.7112], ["La", 0.9364, 0.1181, 0.9313], ["La", 0.6558, 0.5426, 0.817], ["La", 0.2915, 0.1726, 0.7268], ["O", 0.0026, 0.7987, 0.8746], ["O", 0.0929, 0.9747, 0.7037], ["O", 0.5224, 0.9043, 0.7953], ["La", 0.5301, 0.2173, 0.6638], ["O", 0.7942, 0.8038, 0.8215], ["O", 0.3448, 0.6487, 0.7513], ["O", 0.0122, 0.4912, 0.961], ["O", 0.3894, 0.6666, 0.625], ["La", 0.0203, 0.8394, 0.9263], ["Ga", 0.8622, 0.2378, 0.8777], ["La", 0.5848, 0.1606, 0.9371], ["O", 0.1673, 0.3331, 0.627], ["O", 0.4507, 0.6808, 0.6821], ["La", 0.6775, 0.4316, 0.7432], ["O", 0.461, 0.61, 0.813], ["O", 0.1783, 0.8362, 0.6283], ["La", 0.8177, 0.8435, 0.8693], ["O", 0.5214, 0.3132, 0.9105], ["O", 0.8828, 0.3797, 0.7407], ["O", 0.7909, 0.3631, 0.6793], ["O", 0.4785, 0.947, 0.9616], ["La", 0.3797, 0.4755, 0.7719], ["O", 0.695, 0.1684, 0.8958], ["La", 0.6338, 0.5512, 0.9207], ["O", 0.849, 0.6624, 0.9603], ["O", 0.8403, 0.1432, 0.7966], ["O", 0.8416, 0.3356, 0.8487], ["La", 0.0188, 0.8218, 0.8091]]}, "structure_after_r2scan": {"lattice_angstrom": [[9.567, 5.524, 0.0], [-9.567, 5.524, 0.0], [0.0, 0.0, 47.795]], "sites_fractional": [["Ga", 0.9996, 0.5045, 0.591], ["Ga", 0.1653, 0.8288, 0.5902], ["Ga", 0.0019, 0.9989, 0.5892], ["Ga", 0.1617, 0.328, 0.5896], ["Ga", 0.3346, 0.6624, 0.5893], ["Ga", 0.3345, 0.1662, 0.589], ["Ga", 0.496, 0.4976, 0.58], ["Ga", 0.664, 0.832, 0.5767], ["Ga", 0.4986, 0.0037, 0.5805], ["Ga", 0.6703, 0.3399, 0.5902], ["Ga", 0.8314, 0.6709, 0.5884], ["Ga", 0.8254, 0.1588, 0.5887], ["N", 0.1698, 0.6652, 0.575], ["N", 0.3294, 0.9973, 0.5735], ["N", 0.1671, 0.1652, 0.5745], ["N", 0.3281, 0.4954, 0.5732], ["N", 0.4972, 0.8347, 0.5725], ["N", 0.5013, 0.3331, 0.5738], ["N", 0.6621, 0.664, 0.5712], ["N", 0.8344, 0.998, 0.5728], ["N", 0.6659, 0.1704, 0.5737], ["N", 0.8346, 0.5055, 0.5747], ["N", 0.0014, 0.833, 0.5744], ["N", 0.9936, 0.3305, 0.5758], ["Ga", 0.1658, 0.6662, 0.5343], ["Ga", 0.3298, 0.999, 0.5327], ["Ga", 0.1668, 0.167, 0.5339], ["Ga", 0.3301, 0.4988, 0.5324], ["Ga", 0.4966, 0.8323, 0.5311], ["Ga", 0.5004, 0.3309, 0.5327], ["Ga", 0.6679, 0.6648, 0.5305], ["Ga", 0.8377, 0.0036, 0.532], ["Ga", 0.6688, 0.1695, 0.5327], ["Ga", 0.8346, 0.501, 0.5341], ["Ga", 0.0008, 0.8336, 0.5339], ["Ga", 0.9997, 0.3344, 0.5345], ["N", 0.0, 0.5, 0.5193], ["N", 0.1667, 0.8333, 0.5193], ["N", 0.0, 0.0, 0.5193], ["N", 0.1667, 0.3333, 0.5193], ["N", 0.3333, 0.6667, 0.5193], ["N", 0.3333, 0.1667, 0.5193], ["N", 0.5, 0.5, 0.5193], ["N", 0.6667, 0.8333, 0.5193], ["N", 0.5, 0.0, 0.5193], ["N", 0.6667, 0.3333, 0.5193], ["N", 0.8333, 0.6667, 0.5193], ["N", 0.8333, 0.1667, 0.5193], ["Ga", 0.0, 0.5, 0.4784], ["Ga", 0.1667, 0.8333, 0.4784], ["Ga", 0.0, 0.0, 0.4784], ["Ga", 0.1667, 0.3333, 0.4784], ["Ga", 0.3333, 0.6667, 0.4784], ["Ga", 0.3333, 0.1667, 0.4784], ["Ga", 0.5, 0.5, 0.4784], ["Ga", 0.6667, 0.8333, 0.4784], ["Ga", 0.5, 0.0, 0.4784], ["Ga", 0.6667, 0.3333, 0.4784], ["Ga", 0.8333, 0.6667, 0.4784], ["Ga", 0.8333, 0.1667, 0.4784], ["N", 0.1667, 0.6667, 0.465], ["N", 0.3333, 1.0, 0.465], ["N", 0.1667, 0.1667, 0.465], ["N", 0.3333, 0.5, 0.465], ["N", 0.5, 0.8333, 0.465], ["N", 0.5, 0.3333, 0.465], ["N", 0.6667, 0.6667, 0.465], ["N", 0.8333, 1.0, 0.465], ["N", 0.6667, 0.1667, 0.465], ["N", 0.8333, 0.5, 0.465], ["N", 0.0, 0.8333, 0.465], ["N", 1.0, 0.3333, 0.465], ["Ga", 0.1667, 0.6667, 0.424], ["Ga", 0.3333, 1.0, 0.424], ["Ga", 0.1667, 0.1667, 0.424], ["Ga", 0.3333, 0.5, 0.424], ["Ga", 0.5, 0.8333, 0.424], ["Ga", 0.5, 0.3333, 0.424], ["Ga", 0.6667, 0.6667, 0.424], ["Ga", 0.8333, 1.0, 0.424], ["Ga", 0.6667, 0.1667, 0.424], ["Ga", 0.8333, 0.5, 0.424], ["Ga", 0.0, 0.8333, 0.424], ["Ga", 1.0, 0.3333, 0.424], ["N", 0.0, 0.5, 0.4106], ["N", 0.1667, 0.8333, 0.4106], ["N", 0.0, 0.0, 0.4106], ["N", 0.1667, 0.3333, 0.4106], ["N", 0.3333, 0.6667, 0.4106], ["N", 0.3333, 0.1667, 0.4106], ["N", 0.5, 0.5, 0.4106], ["N", 0.6667, 0.8333, 0.4106], ["N", 0.5, 0.0, 0.4106], ["N", 0.6667, 0.3333, 0.4106], ["N", 0.8333, 0.6667, 0.4106], ["N", 0.8333, 0.1667, 0.4106], ["Ga", 0.0, 0.5, 0.3697], ["Ga", 0.1667, 0.8333, 0.3697], ["Ga", 0.0, 0.0, 0.3697], ["Ga", 0.1667, 0.3333, 0.3697], ["Ga", 0.3333, 0.6667, 0.3697], ["Ga", 0.3333, 0.1667, 0.3697], ["Ga", 0.5, 0.5, 0.3697], ["Ga", 0.6667, 0.8333, 0.3697], ["Ga", 0.5, 0.0, 0.3697], ["Ga", 0.6667, 0.3333, 0.3697], ["Ga", 0.8333, 0.6667, 0.3697], ["Ga", 0.8333, 0.1667, 0.3697], ["N", 0.1667, 0.6667, 0.3563], ["N", 0.3333, 1.0, 0.3563], ["N", 0.1667, 0.1667, 0.3563], ["N", 0.3333, 0.5, 0.3563], ["N", 0.5, 0.8333, 0.3563], ["N", 0.5, 0.3333, 0.3563], ["N", 0.6667, 0.6667, 0.3563], ["N", 0.8333, 1.0, 0.3563], ["N", 0.6667, 0.1667, 0.3563], ["N", 0.8333, 0.5, 0.3563], ["N", 0.0, 0.8333, 0.3563], ["N", 1.0, 0.3333, 0.3563], ["H", 0.3333, 1.0, 0.3349], ["H", 0.1667, 0.1667, 0.3349], ["H", 0.3333, 0.5, 0.3349], ["H", 0.5, 0.8333, 0.3349], ["H", 0.6667, 0.6667, 0.3349], ["H", 0.6667, 0.1667, 0.3349], ["H", 0.8333, 0.5, 0.3349], ["H", 0.0, 0.8333, 0.3349], ["H", 1.0, 0.3333, 0.3349], ["Ga", 0.004, 0.4976, 0.9999], ["Ga", 0.1663, 0.8354, 0.0007], ["Ga", 0.0065, 0.0022, 0.9984], ["Ga", 0.1651, 0.3305, 0.9969], ["Ga", 0.3289, 0.6665, 0.9988], ["Ga", 0.3425, 0.168, 0.0006], ["Ga", 0.5, 0.5073, 0.9968], ["Ga", 0.673, 0.8358, 0.0093], ["Ga", 0.4959, 0.9964, 0.0003], ["Ga", 0.669, 0.341, 0.0007], ["Ga", 0.8402, 0.6684, 0.9983], ["Ga", 0.8238, 0.1617, 0.9999], ["N", 0.1666, 0.6672, 0.0136], ["N", 0.3337, 0.9981, 0.0148], ["N", 0.1725, 0.1691, 0.0124], ["N", 0.3306, 0.5004, 0.0117], ["N", 0.5011, 0.8304, 0.0137], ["N", 0.5042, 0.3448, 0.0133], ["N", 0.6715, 0.6664, 0.0129], ["N", 0.8398, 0.0034, 0.0143], ["N", 0.6604, 0.1674, 0.0135], ["N", 0.8399, 0.504, 0.0137], ["N", 0.9992, 0.8347, 0.0134], ["N", 0.9973, 0.3268, 0.0125], ["Ga", 0.1663, 0.6667, 0.0541], ["Ga", 0.333, 0.9999, 0.0547], ["Ga", 0.1678, 0.1677, 0.0533], ["Ga", 0.3325, 0.4993, 0.053], ["Ga", 0.4974, 0.8327, 0.0551], ["Ga", 0.5005, 0.3351, 0.0538], ["Ga", 0.6671, 0.663, 0.0546], ["Ga", 0.8374, 0.0034, 0.0552], ["Ga", 0.6656, 0.1671, 0.0541], ["Ga", 0.8348, 0.5008, 0.0541], ["Ga", 0.9997, 0.8336, 0.0539], ["Ga", 0.0005, 0.3328, 0.0535], ["N", 0.0, 0.5, 0.0677], ["N", 0.1667, 0.8333, 0.0677], ["N", 0.0, 0.0, 0.0677], ["N", 0.1667, 0.3333, 0.0677], ["N", 0.3333, 0.6667, 0.0677], ["N", 0.3333, 0.1667, 0.0677], ["N", 0.5, 0.5, 0.0677], ["N", 0.6667, 0.8333, 0.0677], ["N", 0.5, 0.0, 0.0677], ["N", 0.6667, 0.3333, 0.0677], ["N", 0.8333, 0.6667, 0.0677], ["N", 0.8333, 0.1667, 0.0677], ["Ga", 0.0, 0.5, 0.1087], ["Ga", 0.1667, 0.8333, 0.1087], ["Ga", 0.0, 0.0, 0.1087], ["Ga", 0.1667, 0.3333, 0.1087], ["Ga", 0.3333, 0.6667, 0.1087], ["Ga", 0.3333, 0.1667, 0.1087], ["Ga", 0.5, 0.5, 0.1087], ["Ga", 0.6667, 0.8333, 0.1087], ["Ga", 0.5, 0.0, 0.1087], ["Ga", 0.6667, 0.3333, 0.1087], ["Ga", 0.8333, 0.6667, 0.1087], ["Ga", 0.8333, 0.1667, 0.1087], ["N", 0.1667, 0.6667, 0.1221], ["N", 0.3333, 1.0, 0.1221], ["N", 0.1667, 0.1667, 0.1221], ["N", 0.3333, 0.5, 0.1221], ["N", 0.5, 0.8333, 0.1221], ["N", 0.5, 0.3333, 0.1221], ["N", 0.6667, 0.6667, 0.1221], ["N", 0.8333, 1.0, 0.1221], ["N", 0.6667, 0.1667, 0.1221], ["N", 0.8333, 0.5, 0.1221], ["N", 0.0, 0.8333, 0.1221], ["N", 1.0, 0.3333, 0.1221], ["Ga", 0.1667, 0.6667, 0.163], ["Ga", 0.3333, 1.0, 0.163], ["Ga", 0.1667, 0.1667, 0.163], ["Ga", 0.3333, 0.5, 0.163], ["Ga", 0.5, 0.8333, 0.163], ["Ga", 0.5, 0.3333, 0.163], ["Ga", 0.6667, 0.6667, 0.163], ["Ga", 0.8333, 1.0, 0.163], ["Ga", 0.6667, 0.1667, 0.163], ["Ga", 0.8333, 0.5, 0.163], ["Ga", 0.0, 0.8333, 0.163], ["Ga", 1.0, 0.3333, 0.163], ["N", 0.0, 0.5, 0.1764], ["N", 0.1667, 0.8333, 0.1764], ["N", 0.0, 0.0, 0.1764], ["N", 0.1667, 0.3333, 0.1764], ["N", 0.3333, 0.6667, 0.1764], ["N", 0.3333, 0.1667, 0.1764], ["N", 0.5, 0.5, 0.1764], ["N", 0.6667, 0.8333, 0.1764], ["N", 0.5, 0.0, 0.1764], ["N", 0.6667, 0.3333, 0.1764], ["N", 0.8333, 0.6667, 0.1764], ["N", 0.8333, 0.1667, 0.1764], ["Ga", 0.0, 0.5, 0.2174], ["Ga", 0.1667, 0.8333, 0.2174], ["Ga", 0.0, 0.0, 0.2174], ["Ga", 0.1667, 0.3333, 0.2174], ["Ga", 0.3333, 0.6667, 0.2174], ["Ga", 0.3333, 0.1667, 0.2174], ["Ga", 0.5, 0.5, 0.2174], ["Ga", 0.6667, 0.8333, 0.2174], ["Ga", 0.5, 0.0, 0.2174], ["Ga", 0.6667, 0.3333, 0.2174], ["Ga", 0.8333, 0.6667, 0.2174], ["Ga", 0.8333, 0.1667, 0.2174], ["N", 0.1667, 0.6667, 0.2308], ["N", 0.3333, 1.0, 0.2308], ["N", 0.1667, 0.1667, 0.2308], ["N", 0.3333, 0.5, 0.2308], ["N", 0.5, 0.8333, 0.2308], ["N", 0.5, 0.3333, 0.2308], ["N", 0.6667, 0.6667, 0.2308], ["N", 0.8333, 1.0, 0.2308], ["N", 0.6667, 0.1667, 0.2308], ["N", 0.8333, 0.5, 0.2308], ["N", 0.0, 0.8333, 0.2308], ["N", 1.0, 0.3333, 0.2308], ["H", 0.3333, 1.0, 0.2521], ["H", 0.1667, 0.1667, 0.2521], ["H", 0.3333, 0.5, 0.2521], ["H", 0.5, 0.8333, 0.2521], ["H", 0.6667, 0.6667, 0.2521], ["H", 0.6667, 0.1667, 0.2521], ["H", 0.8333, 0.5, 0.2521], ["H", 0.0, 0.8333, 0.2521], ["H", 1.0, 0.3333, 0.2521], ["O", 0.7856, 0.107, 0.6252], ["La", 0.2949, 0.2423, 0.9318], ["O", 0.3871, 0.9624, 0.677], ["La", 0.3493, 0.4405, 0.661], ["O", 0.7953, 0.839, 0.681], ["La", 0.7416, 0.8763, 0.6415], ["O", 0.364, 0.9782, 0.9145], ["O", 0.4978, 0.1057, 0.8492], ["O", 0.1601, 0.3242, 0.958], ["O", 0.6348, 0.5923, 0.8717], ["O", 0.586, 0.187, 0.7181], ["O", 0.32, 0.2221, 0.6788], ["La", 0.5967, 0.3281, 0.8666], ["O", 0.0559, 0.6717, 0.7774], ["O", 0.784, 0.6966, 0.6232], ["O", 0.4553, 0.423, 0.728], ["La", 0.9918, 0.5911, 0.8704], ["La", 0.1664, 0.0081, 0.656], ["O", 0.4405, 0.3391, 0.8366], ["O", 0.3578, 0.1612, 0.6258], ["O", 0.5825, 0.487, 0.6696], ["La", 0.4346, 0.9087, 0.7239], ["O", 0.7698, 0.8282, 0.9191], ["O", 0.6713, 0.3705, 0.7893], ["O", 0.8859, 0.5867, 0.8272], ["La", 0.2892, 0.7225, 0.7974], ["O", 0.5126, 0.5568, 0.9593], ["O", 0.8265, 0.5007, 0.91], ["La", 0.6667, 0.0617, 0.8278], ["O", 0.1068, 0.2349, 0.7365], ["O", 0.8131, 0.6233, 0.7143], ["O", 0.8553, 0.1675, 0.6943], ["O", 0.9838, 0.9957, 0.627], ["La", 0.0473, 0.7795, 0.7337], ["La", 0.6008, 0.6666, 0.7103], ["La", 0.3629, 0.1258, 0.8093], ["O", 0.1611, 0.8463, 0.963], ["O", 0.8899, 0.1031, 0.8591], ["La", 0.9551, 0.3135, 0.6523], ["O", 0.9423, 0.9375, 0.7658], ["Ga", 0.2897, 0.8335, 0.9413], ["La", 0.8098, 0.5718, 0.6619], ["O", 0.288, 0.9615, 0.7474], ["O", 0.3931, 0.175, 0.9645], ["O", 0.1563, 0.4535, 0.6802], ["O", 0.154, 0.7075, 0.9126], ["La", 0.14, 0.2138, 0.8639], ["O", 0.6382, 0.6112, 0.768], ["La", 0.9059, 0.0172, 0.7182], ["La", 0.6749, 0.8376, 0.7801], ["La", 0.2673, 0.719, 0.6608], ["O", 0.7672, 0.104, 0.964], ["O", 0.4284, 0.715, 0.9059], ["La", 0.128, 0.482, 0.7275], ["O", 0.0987, 0.0874, 0.9036], ["O", 0.6636, 0.8845, 0.7334], ["O", 0.227, 0.6366, 0.8529], ["Ga", 0.8681, 0.5033, 0.9472], ["O", 0.1327, 0.4296, 0.7856], ["O", 0.1342, 0.0824, 0.8244], ["O", 0.5632, 0.8526, 0.8553], ["O", 0.1705, 0.7018, 0.7074], ["La", 0.9083, 0.4159, 0.7941], ["O", 0.0086, 0.0098, 0.9605], ["O", 0.299, 0.3994, 0.8944], ["O", 0.6988, 0.3683, 0.9627], ["O", 0.6808, 0.3487, 0.6273], ["La", 0.0513, 0.1717, 0.7849], ["O", 0.0044, 0.5199, 0.629], ["La", 0.5663, 0.8117, 0.9411], ["O", 0.3228, 0.687, 0.9604], ["O", 0.2406, 0.8795, 0.8239], ["La", 0.3602, 0.8724, 0.8716], ["La", 0.42, 0.5934, 0.8592], ["O", 0.3025, 0.2365, 0.7763], ["La", 0.2002, 0.5176, 0.924], ["O", 0.014, 0.3333, 0.8981], ["Ga", 0.7764, 0.2599, 0.7111], ["La", 0.928, 0.13, 0.9324], ["La", 0.6557, 0.5459, 0.8146], ["La", 0.286, 0.1687, 0.7275], ["O", 0.9715, 0.7896, 0.8768], ["O", 0.0881, 0.9732, 0.7041], ["O", 0.5158, 0.9201, 0.7926], ["La", 0.5293, 0.2204, 0.6645], ["O", 0.7896, 0.7981, 0.8202], ["O", 0.3501, 0.6587, 0.7499], ["O", 0.0089, 0.4859, 0.9612], ["O", 0.3953, 0.6719, 0.6245], ["La", 0.0188, 0.8515, 0.925], ["Ga", 0.851, 0.2274, 0.8787], ["La", 0.5799, 0.1608, 0.9361], ["O", 0.1662, 0.3339, 0.6271], ["O", 0.4487, 0.6851, 0.6818], ["La", 0.6693, 0.4287, 0.7417], ["O", 0.4601, 0.6208, 0.8102], ["O", 0.1765, 0.8337, 0.6279], ["La", 0.7904, 0.8503, 0.8679], ["O", 0.5149, 0.313, 0.9108], ["O", 0.8793, 0.3833, 0.7403], ["O", 0.7909, 0.3672, 0.6797], ["O", 0.4742, 0.9531, 0.9626], ["La", 0.3741, 0.4756, 0.7709], ["O", 0.721, 0.1157, 0.9053], ["La", 0.6485, 0.5591, 0.9211], ["O", 0.8511, 0.6588, 0.9592], ["O", 0.8421, 0.1656, 0.7952], ["O", 0.8093, 0.3235, 0.853], ["La", 0.0147, 0.8246, 0.81]]}, "definitions": "The barrier for holes is the channel's valence edge less the insulator's, and that for electrons is the insulator's conduction edge less the channel's. By our own rule, the glass's valence edge passes over one filled level for every 20 anions, which in oxides usually puts it 0.2 to 0.7 eV under the highest, and with nitrogen can put it further. Its conduction edge passes over up to as many empty levels that are spread over fewer than ten atoms.", "run_times": ["r²SCAN and HSE06 on the channel's crystal (4 atoms): 11 s on 16 vCPUs (Intel Xeon).", "melt, quench and vibrations of the glass with PET-MAD, 6 runs (95 atoms): 1,772 to 2,278 s each on 4 vCPUs (AMD EPYC, Intel Xeon).", "r²SCAN relaxation of the glass in the DFT code, 6 runs (95 atoms): 140 to 1,035 s each on 16 vCPUs (AMD EPYC).", "levels of the glass in the DFT code, once with HSE06 and twice with dielectric-dependent PBE0, 6 runs (95 atoms): 300 to 562 s each on 16 vCPUs (AMD EPYC, Intel Xeon).", "melt and quench of the insulator on the channel with PET-MAD, 10 runs (277 atoms): 1,305 to 1,828 s each on 16 vCPUs (AMD EPYC).", "r²SCAN relaxation of the stack in the DFT code, 10 runs (367 atoms): 391 to 1,354 s each on 16 vCPUs (AMD EPYC, Intel Xeon)."]}